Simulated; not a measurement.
{"formula": "SnGeTe2", "space_group": "R3m", "property": "point defect", "of": {"defect": "Ga on Ge's site"}, "method": {"name": "r²SCAN+rVV10 supercell at one k-point, searched from several starting structures in PBEsol, corrected for its size, and set against HSE06's band edges", "program": "VASP 6.6.1, with our DFT code for the band edges and the permittivity, and pydefect 0.10.1 for the correction", "known_error": "Twenty donors' levels were 0.15 eV from measured ones on average, but the seven deeper than 0.1 eV were 0.4 off and the worst 1.4; formation energies were 0.5 eV off for Schottky and Frenkel pairs, nearly all in halides, and a like calculation of neutral oxygen vacancies was 0.8 eV off."}, "notes": ["Charges from +1 to −1 were calculated, in a supercell of 48 atoms whose images lie 12.0 Å apart. There, at one mean-value k-point, away from Γ, VASP relaxed seven defect structures with PBEsol, and then, with r²SCAN+rVV10, the best at each charge that the defect held. A relaxation stops, often at its first step in the second functional, once it is predicted to gain under 4 meV more in the first or 8 meV in the second, and that gain is counted. One that runs out of steps may have up to 50 meV left. The size correction (after Kumagai and Oba) uses a static permittivity of 23 to 30 by axis.", "The remaining notes are on the crystal's structure and ground state.", "With spin–orbit coupling a gap in r²SCAN+rVV10 is usually too narrow, so it needn't be nearer the real one than the gap without."], "caution": "Some of these results are doubtful; see the notes after them.", "structure": {"cell": {"a": 4.184, "c": 24.708}, "sites": [["Sn", "3a", 0, 0, 0], ["Ge", "3a", 0, 0, 0.1752], ["Te", "3a", 0, 0, 0.5974], ["Te", "3a", 0, 0, 0.7841]], "relaxed_in": "r²SCAN+rVV10", "starting_structure": "a calculated one from the Alexandria database"}, "values": {"host_band_gap_eV": 0.28, "stable_charges": [1, 0, -1], "transition_levels": [{"charges": "+1/0", "above_valence_band_eV": 0.0, "below_conduction_band_eV": 0.28}, {"charges": "0/-1", "above_valence_band_eV": 0.1, "below_conduction_band_eV": 0.18}], "formation_energy_with_fermi_level_at_valence_band_top_eV": {"+1": 0.43, "0": 0.44, "-1": 0.54}, "formation_energy_with_fermi_level_in_mid_gap_eV": 0.4, "growth_for_these_energies": {"favours_the_defect": "most", "chemical_potentials_from_elements_at_0_K_eV": {"Ga": -0.76, "Ge": 0.0}, "in_equilibrium_with": ["the phases into which the crystal would decompose, in its place", "elemental Ge", "solid SnTe from the Materials Project", "solid Ga₆SnTe₁₀ from the Materials Project"]}, "unpaired_electrons": {"+1": 0, "0": 1, "-1": 0}}, "ground_state": {"method": "r²SCAN+rVV10", "program": "our DFT code", "energy_above_hull_meV_per_atom": 63, "magnetic_order": "none"}, "notes_on_the_results": {"notes": ["Aligned by the mean electrostatic potential, HSE06's valence-band top lies 0.06 eV below r²SCAN+rVV10's, and its conduction-band bottom 0.09 eV above r²SCAN+rVV10's, whose gap is 0.13 eV with the supercell's settings. Spin–orbit coupling is left out, and may narrow that gap by up to a few tenths of an eV. Unless it is said below, a deep level stays put while those edges move, so its depth changes by that edge's shift.", "At a charge of −1, it has 6 Te at 2.89 to 3.34 Å, where Ge had 6 Te at 2.81 to 3.26 Å. At a charge of 0, with one unpaired electron, it has 5 Te at 2.81 to 3.33 Å, where Ge had 6 Te at 2.81 to 3.26 Å (of which 1 Te is now 3.55 Å away). At a charge of +1, it has 5 Te at 2.75 to 3.45 Å, where Ge had 6 Te at 2.81 to 3.26 Å (of which 1 Te is now 3.68 Å away), and lies 0.3 Å off the site.", "These energies put the crystal 63 meV per atom above its competing phases of other formulas, so it is taken as level with them, which narrows the chemical potentials' range or fixes them.", "Not every starting structure settled in the search for a distortion that traps a hole at a charge of −1, so a lower state at a charge of 0 may have been missed.", "No growth is in equilibrium with so unstable a crystal. Its own atoms' chemical potentials are on average 0.06 eV higher than those that are used, and one element's may be several times that, which would shift the formation energies, but not the levels.", "The level (+1/0) lies inside r²SCAN's own valence band, and would leave the gap if it moved with that edge to HSE06's. The level (+1/0) lies so near the valence-band top that the charge +1 may not be stable. The charge 0 is stable by only 0.05 eV, which is within this method's error, so it may not be stable at all. Only the nearest neighbours are listed, so longer bonds may be left out.", "The remaining notes are on the crystal's structure and ground state.", "Another structure of this formula, one from Alexandria in space group R-3m, lies 27 meV per atom below the crystal.", "In r²SCAN+rVV10, a gap as narrow as this crystal's is often half the real one, or less."]}, "run_times": {"this_property": ["Our DFT code, r²SCAN single point, 2 runs (4 atoms): 3 s (100 k-points) and 6 s (392 k-points) on 4 vCPUs (AMD EPYC).", "Our DFT code, r²SCAN single point with band energies, 6 runs (4 atoms): from 4 s (242 k-points, bands at 9 k-points) to 9 s (242 k-points, bands at 151 k-points) on 4 vCPUs (AMD EPYC), summing to 40 s.", "Our DFT code, HSE06 single point with band energies (4 atoms, 196 k-points, bands at 7 k-points): 1.7 min on 16 vCPUs (AMD EPYC).", "Our DFT code, r²SCAN DFPT Γ-point phonons, permittivity and Born charges with their ground state (4 atoms, 242 k-points, 1,024-point k-mesh for the density and further k-points of its own for the field's response): 35 s on 16 vCPUs (AMD EPYC).", "pydefect, finite-size charge corrections, 6 runs: 2 to 3 s each on 4 vCPUs, summing to 14 s.", "Its runs, timed or not, include those on the perfect crystal, and any on an element, but not those behind its hull of competing phases."]}}